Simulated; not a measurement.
{"formula": "BaZnSnS4", "space_group": "Fdd2", "property": "point defect", "of": {"defect": "N on S's site", "site": ["S", "16b", 0.0277, 0.3759, 0.6327]}, "method": {"name": "r²SCAN+rVV10 supercell at one k-point, searched from several starting structures in PBEsol, corrected for its size, and set against HSE06's band edges", "program": "VASP 6.6.1, with our DFT code for the band edges and the permittivity, and pydefect 0.10.1 for the correction", "known_error": "Twenty-four acceptors' levels were 0.26 eV from measured ones on average, and mostly too deep; formation energies were 0.5 eV off for Schottky and Frenkel pairs, nearly all in halides, and a like calculation of neutral oxygen vacancies was 0.8 eV off."}, "notes": ["N₂ is taken as no richer than at 1000 K and 1 bar, and all else is at 0 K.", "The remaining notes are on the crystal's structure and ground state.", "The gap in r²SCAN+rVV10 is typically 20 to 30% too narrow, by our tests."], "caution": "Some of these results are doubtful; see the notes after them.", "values": {"host_band_gap_eV": 3.42, "stable_charges": null, "transition_levels": [{"charges": "+2/0", "above_valence_band_eV": null, "below_conduction_band_eV": null}, {"charges": "0/-1", "above_valence_band_eV": 1.15, "below_conduction_band_eV": 2.26}], "formation_energy_with_fermi_level_at_valence_band_top_eV": {"+3": null, "+2": null, "+1": null, "0": 3.68, "-1": 4.83}, "formation_energy_with_fermi_level_in_mid_gap_eV": 3.12, "growth_for_these_energies": {"favours_the_defect": "most", "chemical_potentials_from_elements_at_0_K_eV": {"N": -1.03, "S": -0.71}, "in_equilibrium_with": ["the phases into which the crystal would decompose, in its place", "N₂ gas at 1000 K and 1 bar", "solid BaSnS₃ from the Materials Project", "solid BaSn₂S₃ from the Materials Project", "solid Ba₂SnS₄ from the Materials Project"]}, "unpaired_electrons": {"+2": null, "0": 1, "-1": 0}, "capture_of_a_carrier": {"charge_before": 0, "captures": "electron", "zero_phonon_line_eV": 2.26, "relaxation_energy_eV": 0.64, "mean_phonon_energy_meV": 27, "huang_rhys_factor": null, "classical_barrier_to_nonradiative_capture_eV": null, "emission_peak_if_radiative_eV": 1.63, "emission_width_at_300_K_eV": 0.45}}, "structure": {"cell": {"a": 21.391, "b": 21.868, "c": 12.689}, "sites": [["Ba", "8a", 0, 0, 0.0034], ["Ba", "8a", 0, 0, 0.5], ["Ba", "16b", 0.001, 0.2482, 0.0019], ["Zn", "16b", 0.0723, 0.1253, 0.2143], ["Zn", "16b", 0.1115, 0.1246, 0.7501], ["Sn", "16b", 0.0701, 0.375, 0.2917], ["Sn", "16b", 0.1132, 0.3757, 0.752], ["S", "16b", 0.0277, 0.3759, 0.6327], ["S", "16b", 0.0327, 0.124, 0.8718], ["S", "16b", 0.0457, 0.1261, 0.3886], ["S", "16b", 0.0482, 0.3742, 0.1083], ["S", "16b", 0.1248, 0.4573, 0.3776], ["S", "16b", 0.1263, 0.4569, 0.8791], ["S", "16b", 0.125, 0.0431, 0.1294], ["S", "16b", 0.1245, 0.0432, 0.6266]], "relaxed_in": "r²SCAN+rVV10", "starting_structure": "a measured one from the Crystallography Open Database"}, "ground_state": {"method": "r²SCAN+rVV10", "program": "our DFT code", "energy_above_hull_meV_per_atom": 10, "magnetic_order": "none"}, "notes_on_the_results": {"notes": ["Charges from +3 to −1 were calculated, in a supercell of 56 atoms whose images lie 12.4 Å apart. There, at one mean-value k-point, away from Γ, VASP relaxed 21 defect structures with PBEsol, and then, with r²SCAN+rVV10, the best at each charge that the defect held. A relaxation stops, often at its first step in the second functional, once it is predicted to gain under 4 meV more in the first or 8 meV in the second, and that gain is counted. One that runs out of steps may have up to 50 meV left. The size correction (after Kumagai and Oba) uses a static permittivity of 7.5 to 9.1 by axis. Of three sites it is on the one that is lowest at a charge of −1, by 0.16 and 0.48 eV in PBEsol. Its other charges were started only there, and on another site its levels may differ. Of the eight sites that S has, only three were calculated.", "Aligned by the mean electrostatic potential, HSE06's valence-band top lies 0.41 eV below r²SCAN+rVV10's, and its conduction-band bottom 0.24 eV above r²SCAN+rVV10's, whose gap is 2.77 eV with the supercell's settings. These values leave out spin–orbit coupling, which narrows the ground state's gap by 0.02 eV. Unless it is said below, a deep level stays put while those edges move, so its depth changes by that edge's shift.", "At a charge of −1, it has 1 Zn at 1.96 Å, 1 Sn at 1.98 Å and 2 Ba at 2.86 Å, where S had 1 Sn at 2.37 Å, 1 Zn at 2.38 Å and 2 Ba at 3.23 Å. At a charge of 0, with one unpaired electron and 82% of the atoms' spin on one N, it has 1 Zn at 1.98 Å, 1 Sn at 2.06 Å and 2 Ba at 3.16 to 3.21 Å, where S had 1 Sn at 2.37 Å, 1 Zn at 2.38 Å and 2 Ba at 3.23 Å. At a charge of +2, with one unpaired electron and 86% of the atoms' spin on one N and one S, it has 1 S at 1.67 Å, 1 Zn at 2.03 Å and 1 Sn at 2.10 Å, where S had 1 Sn at 2.37 Å, 1 Zn at 2.38 Å and 2 Ba at 3.23 Å (of which 2 Ba are now 3.67 to 3.71 Å away), and lies 0.4 Å off the site, and one S atom has moved 2.7 Å towards the defect's site.", "These energies put the crystal 10 meV per atom above its competing phases of other formulas, which is within the functional's error, so it is taken as level with them, which narrows the chemical potentials' range or fixes them.", "At a charge of 0 the defect can capture an electron from the conduction-band bottom, which frees 2.26 eV. The atoms then move, by 5.0 amu^½ Å in mass-weighted distance, and give 0.64 eV to phonons, so the emission peaks at 1.63 eV. Of that relaxation, 0.17 eV is the correction for the cell's size, mostly for the ions' polarisation beyond it. The motion and its forces are only those within the cell. By the forces that set off that motion, the phonons' mean energy is 27 meV. That makes the band 0.31 eV wide at half its height in the cold, and 0.45 eV at 300 K. The classical barrier to capture and the Huang–Rhys factor are too sensitive to the small forces that were left on the initial structure to be given. Any error in HSE06's gap passes into these energies. Stiff modes rule the phonons' mean energy, so a Huang–Rhys factor made from it would be a lower bound. The electron is taken from its band's edge, though by this method it first traps itself in this crystal, by 0.52 eV, which would lower the zero-phonon line by as much. In our tests in GaN, this method's emission peaks were 0.15 to 0.9 eV too low.", "Where this defect's charge is +3 or +2, an atom has left its site, or a carrier lies some way off, so the defect has no clear centre. The size correction's point charge is then put at whichever of several places, among the defect's parts, makes the correction largest. One point charge describes so extended a defect only roughly, so those energies and their levels are less sure.", "The size correction reaches 1.7 eV, so the energy at a charge of +3 is less sure. Only the nearest neighbours are listed, so longer bonds may be left out. HSE06 often makes so wide a gap too narrow, by a few tenths of an eV or, in the widest, by over 2 eV, so levels may lie further from one edge or both than is given, and one just inside the true gap may be missed. The edges' error also passes into the formation energies of charged states, and of those with a shallow or localised carrier.", "At one or more charges, the potentials at the distant atoms, on which the correction for the supercell's size is aligned, disagree among themselves. So that correction is unusually uncertain there, and the values that it's likeliest to spoil aren't given.", "With two or more holes, this defect may have a lower structure than the search found, since the atoms around it can then bond or move in more ways than were tried. So the values that this is likeliest to change aren't given, and the others are for the structures that were found."]}, "run_times": {"this_property": ["Our DFT code, r²SCAN single point, 2 runs (56 atoms): 15 s (2×2×2 k-mesh) and 43 s (3×3×3 k-mesh) on 16 vCPUs (AMD EPYC).", "Our DFT code, r²SCAN single point with band energies, 2 runs (56 atoms, 2×2×2 k-mesh): 27 s (bands at 4 k-points) and 60 s (bands at 35 k-points) on 16 vCPUs (AMD EPYC).", "Our DFT code, HSE06 single point with band energies (56 atoms, 4 k-points, bands at 1 k-point): 11 min on 32 vCPUs (Intel Xeon).", "Our DFT code, r²SCAN single point with band energies (56 atoms, 3×3×3 k-mesh, bands at 4 k-points): 83 s on 16 vCPUs (Intel Xeon).", "Our DFT code, r²SCAN DFPT Γ-point phonons, permittivity and Born charges with their ground state (56 atoms, 16 k-points, further k-points of its own for the field's response): 20 min on 16 vCPUs (Intel Xeon).", "pydefect, finite-size charge corrections, 25 runs: 2 to 3 s each on 4 vCPUs (AMD EPYC), summing to 51 s.", "Its runs, timed or not, include those on the perfect crystal, and any on an element, but not those behind its hull of competing phases."]}}